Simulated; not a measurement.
{"formula": "La2Ru2Zn", "space_group": "C2/c", "property": "Bader charges", "method": {"name": "r²SCAN, with Bader's analysis of the density", "program": "our DFT code", "known_error": "In our tests on over 100 crystals, our DFT code's and VASP's mean charges of an element differed by 0.01 e in the median, and by about 0.3 e at most, in perchlorates, where our DFT code's match a calculation with all the electrons."}, "notes": ["A Bader charge is not an oxidation state: in a salt it's usually smaller, and in an alloy it also counts how the atoms share the space.", "Our own script averages the atoms' charges, and gives any maximum of the density on a bond between two like atoms of a non-metal or metalloid to those atoms.", "Electrons between the atoms, as in an electride, count as an atom's unless the density has a maximum there."], "values": {"mean_charges_e": {"La": 1.15, "Ru": -1.07, "Zn": -0.15}, "mean_basin_volumes_Å3": {"La": 22.4, "Ru": 23.0, "Zn": 17.7}}, "structure": {"cell": {"a": 10.524, "b": 5.259, "c": 8.18, "beta": 106.38}, "sites": [["La", "8f", 0.1494, 0.1153, 0.1332], ["Ru", "8f", 0.1338, 0.3358, 0.53], ["Zn", "4e", 0, 0.5838, 0.25]], "relaxed_in": "r²SCAN", "starting_structure": "a calculated one from the Alexandria database"}, "ground_state": {"method": "r²SCAN", "program": "our DFT code", "energy_above_hull_meV_per_atom": 48, "magnetic_order": "none"}, "run_times": {"this_property": ["Our DFT code, r²SCAN single point with Bader charges (10 atoms, 400 k-points): 17 s on 16 vCPUs (AMD EPYC)."]}}